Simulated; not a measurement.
{"formula": "ZrRhGa", "space_group": "P6_3/mmc", "property": "relaxed structure and formation energy", "method": {"name": "r²SCAN", "program": "dft", "known_error": "On alloys and other crystals with few anions or none in our tests, it missed measured formation enthalpies by 0.05 eV per atom and volumes by 1.5% on average. Its competing phases and elements may have used any of our builds. Put on one zero, their energies agreed within 0.13 meV per atom in nine of ten, but about one magnetic run in fifty ended in another state."}, "notes": ["A learned potential took the relaxation's first steps, and DFT finished it. No distortion of lower symmetry was looked for, except any that an order of spins or orbitals brings, so the crystal may be unstable against one.", "The hull is built from a list of measured and predicted phases of these elements, in the same method. Most of those were relaxed by a learned potential and then loosely by DFT, which in a few left the potential's cell as it was.", "In our tests the cohesive energies of 22 transition metals missed by 0.4 eV per atom on average, and a compound carries its elements' errors in proportion.", "The states at the Fermi level are averaged over about 0.1 eV.", "The formation energy is relative to ω-Zr (lower in r²SCAN than its usual form), fcc Rh and α-Ga."], "structure": {"cell": {"a": 4.466, "c": 5.713}, "sites": [["Zr", "2a", 0, 0, 0], ["Rh", "2c", "1/3", "2/3", 0.25], ["Ga", "2d", "1/3", "2/3", 0.75]], "relaxed_in": "r²SCAN", "before_relaxation": {"source": "a calculated one from the Alexandria database", "space_group": "P6_3/mmc", "cell": {"a": 4.49, "c": 5.798}, "sites": [["Zr", "2a", 0, 0, 0], ["Rh", "2c", "1/3", "2/3", 0.25], ["Ga", "2d", "1/3", "2/3", 0.75]]}}, "values": {"formation_energy_eV_per_atom": -0.823, "energy_above_hull_meV_per_atom": 77, "cohesive_energy_eV_per_atom": 5.48, "band_gap_eV": 0.0, "states_at_fermi_level_per_eV_per_atom": 0.61, "unenhanced_sommerfeld_coefficient_mJ_per_K2_per_mol_of_atoms": 1.44, "density_g_per_cm3": 8.88, "volume_Å3_per_atom": 16.45, "magnetic_order": "none", "dimensions_of_bonding": 3, "is_polar": false, "nearest_neighbours_Å": {"Rh–Ga": 2.58, "Zr–Zr": 2.86}, "neighbours": {"Zr": "2 Zr at 2.86 Å, 6 Rh at 2.95 Å and 6 Ga at 2.95 Å", "Rh": "5 Ga (3 at 2.58 and 2 at 2.86 Å) and 6 Zr at 2.95 Å", "Ga": "5 Rh (3 at 2.58 and 2 at 2.86 Å) and 6 Zr at 2.95 Å"}, "shortest_distances_of_other_pairs_Å": {"Rh–Rh": 3.85, "Ga–Ga": 3.85}, "lowest_mixture_of_other_formulas": [{"formula": "Rh2ZrGa", "space_group": "I4/mmm", "share_of_atoms": 0.667, "formation_energy_eV_per_atom": -0.945, "structure_is_from": "OQMD"}, {"formula": "ZrGa", "space_group": "I4_1/amd", "share_of_atoms": 0.333, "formation_energy_eV_per_atom": -0.724, "structure_is_from": "the Materials Project"}], "energy_above_that_mixture_meV_per_atom": 49}, "notes_on_the_results": {"notes": ["The crystal lies 77 meV per atom above another structure of this formula, one from the Materials Project in space group P-62m. That structure has a formation energy of −0.900 eV per atom and 16.9 Å³ per atom, and is listed with 9 atoms in its primitive cell. On its own mesh of k-points, that structure's gap is zero in r²SCAN. The Materials Project or the COD lists a sample in that space group.", "No lower state came from starting with parallel or opposed spins. The first, coarse run had moments, which died in the relaxation."]}, "run_times": {"relaxation_and_ground_state": ["The learned potential PET-MAD, first guess at the structure, which DFT may not use (6 atoms): 11 s on 4 vCPUs (Intel Xeon).", "r²SCAN single point, 11 runs: from 7 s (6 atoms, 108 k-points, spin-polarised) to 61 s (12 atoms, 192 k-points, spin-polarised, light settings) on 4 vCPUs (Intel Xeon), summing to 4.9 min.", "r²SCAN relaxation, 3 runs (6 atoms): from 12 s to 18 s (both of those: 486 k-points, spin-polarised, 8 steps) on 16 vCPUs (Intel Xeon), summing to 42 s.", "r²SCAN single point with band energies (6 atoms, 567 k-points, bands at 201 k-points): 12 s on 4 vCPUs (Intel Xeon).", "Together these used 32 vCPU-minutes."]}}